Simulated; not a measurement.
{"formula": "Cs2KGaF6", "space_group": "Fm-3m", "property": "refractive index and optical absorption", "method": {"name": "r²SCAN by independent particles, moved to HSE06's gap, without excitons, local fields, phonons or spin–orbit coupling", "program": "dft", "known_error": "In our tests on 54 crystals with direct gaps over 1.2 eV, it missed the refractive index measured below the gap by 3% on average, while Abbe numbers were about a quarter too high, and absorption near the edge was often only half the measured."}, "notes": ["The onsets rest on HSE06's gap, which is too narrow in such halides, and leave out excitons, which lower a real edge and so take back part of that error. In our tests on five, that gap lay from 1.5 eV under the measured edge of absorption to 0.3 above it.", "The remaining notes are on the crystal's structure and ground state.", "The gap of a halide in r²SCAN is typically 25 to 35% too narrow, by our tests."], "structure": {"cell": {"a": 8.977}, "sites": [["Cs", "8c", 0.25, 0.25, 0.25], ["K", "4a", 0, 0, 0], ["Ga", "4b", 0.5, 0.5, 0.5], ["F", "24e", 0.2877, 0, 0]], "relaxed_in": "r²SCAN", "starting_structure": "a calculated one from the Materials Project"}, "values": {"refractive_index_at_long_wavelengths": 1.49, "electronic_permittivity": 2.22, "refractive_index_at_589_nm": 1.5, "abbe_number": 95, "onset_of_direct_absorption_at_1_per_μm_eV": 8.94, "onset_above_band_gap_eV": 0.25, "onset_of_direct_absorption_at_10_per_μm_eV": 9.49, "direct_absorption_at_589_nm_per_μm": 0, "efficiency_of_an_ideal_solar_cell_0.5_μm_thick_by_direct_absorption_percent": 0.0}, "ground_state": {"method": "r²SCAN", "program": "dft", "energy_above_hull_meV_per_atom": 0, "magnetic_order": "none"}, "notes_on_the_results": {"notes": ["Every transition is moved up by 1.33 eV, which makes the least direct gap 8.69 eV, as in HSE06. That is also its band gap.", "The transition across r²SCAN's least direct gap, at Γ, is forbidden or nearly so: its Kane energy 2|p|²/m is under 0.01 eV. The first transition at that point whose mean Kane energy is 1 eV or more lies 0.25 eV higher.", "Up to 16 eV, the mean ε₂, smoothed by 0.1 eV, has peaks of 1.6 at 10.7 eV, 2.2 at 12.0 eV, 2.1 at 12.6 eV and 4.2 at 15.2 eV."]}, "run_times": {"this_property": ["HSE06 single point with band energies (10 atoms, 3×3×3 k-mesh, bands at 3 k-points): 11 s on 16 vCPUs (AMD EPYC).", "r²SCAN single point with independent-particle optics (10 atoms, 5×5×5 k-mesh, 83 bands, k·p interpolation between the k-points): 19 s on 4 vCPUs (AMD EPYC).", "r²SCAN single point with independent-particle optics (10 atoms, 5×5×5 k-mesh, 1 k-point for the optics, 27 empty bands): 6 s on 4 vCPUs (AMD EPYC).", "Together these used 4.6 vCPU-minutes."]}}